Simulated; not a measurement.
{"formula": "LaRhTeO6", "space_group": "P-31c", "property": "band gap", "method": {"name": "HSE06, without phonons or spin–orbit coupling, but for the values that name the coupling", "program": "dft"}, "notes": ["If this gap lies between the filled and the empty d levels of Rh, excitations within that shell can absorb light far below it.", "HSE06's band edges were sought on its k-mesh, at points where the ground state's bands lie at or near their edges, and where its own levels pointed to a narrower gap. So a place that symmetry doesn't fix is usually taken from those bands, and is only rough.", "The change that spin–orbit coupling makes to the gap is from HSE06 made self-consistent with it.", "Coordinates of k are in the reciprocal axes of the conventional cell."], "structure": {"cell": {"a": 5.238, "c": 10.396}, "sites": [["La", "2b", 0, 0, 0], ["Rh", "2c", "1/3", "2/3", 0.25], ["Te", "2d", "2/3", "1/3", 0.25], ["O", "12i", 0.0135, 0.3723, 0.6457]], "relaxed_in": "r²SCAN", "starting_structure": "a calculated one from the Alexandria database"}, "values": {"band_gap_eV": 4.12, "gap_type": "indirect, but nearly direct", "valence_top_at": "M", "conduction_bottom_at": "near k = (0.38, 0.21, 0.5)", "least_direct_gap_eV": 4.14, "least_direct_gap_at": "near k = (0.54, −0.25, 0.42)", "band_gap_with_spin_orbit_eV": 4.07, "least_direct_gap_with_spin_orbit_eV": 4.1}, "ground_state": {"method": "r²SCAN", "program": "dft", "energy_above_hull_meV_per_atom": 0, "band_gap_eV": 2.55, "band_gap_with_spin_orbit_eV": 2.51, "magnetic_order": "none"}, "notes_on_the_results": {"on_the_method": {"known_error": "In our tests on 13 compounds of Ru, Rh or Os without moments, to which it gave under 2.3 eV, HSE06's gap was always wider than the measured one, by 0.35 eV on average."}}, "run_times": {"this_property": ["HSE06 single point with band energies, 2 runs (18 atoms): 20 s (32 k-points, bands at 2 k-points) and 33 s (48 k-points, bands at 5 k-points) on 16 vCPUs (AMD EPYC).", "HSE06+SOC single point with band energies (18 atoms, 32 k-points, bands at 2 k-points): 2.1 min on 32 vCPUs (AMD EPYC).", "Together these used 81 vCPU-minutes."]}}